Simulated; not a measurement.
{"formula": "Mg2CdZn2Te5", "space_group": "I-4m2", "property": "Seebeck coefficient against doping and temperature", "of": {"carriers": "holes"}, "method": {"name": "Boltzmann equation at a constant relaxation time, on r²SCAN's bands with spin–orbit coupling and without rVV10", "program": "The DFT code and BoltzTraP2 26.3.1", "known_error": "In our only tests with gaps over 1 eV in r²SCAN, on three oxides and TiCoSb, whose gaps reach 2.2 eV, it fell short of all 14 measured coefficients, typically by a third. Our checks add no k-points between the lines that a note describes, so a value can occasionally be off by several times what they show, above all where many bands cross near an edge, as in a supercell."}, "notes": ["Each mass is that of one parabolic band with as many holes and the same conductivity or Seebeck coefficient.", "The values without an axis are for grains of all orientations side by side.", "While one sign of carrier conducts, the coefficient depends on how the relaxation time changes with energy, and not on its length. The second set of values has scattering in proportion to the density of states, which in doped crystals missed measurements by more, nearly always falling short, and sometimes had the wrong sign.", "The highest power factor is sought among the dopings of 10¹⁷ to 10²¹ per cm³ that give the coefficient the carriers' own sign, and leave the Fermi level within 0.5 eV of the gap.", "Doping only moves the Fermi level in the static crystal's bands, which is crude at 10²¹ per cm³. Phonon drag and polarons are left out, and whether the crystal can be so doped or so heated isn't calculated.", "The remaining notes are on the crystal's structure and ground state.", "The gap in r²SCAN+rVV10 is typically 20 to 30% too narrow, by our tests.", "With spin–orbit coupling a gap in r²SCAN+rVV10 is usually too narrow, so it needn't be nearer the real one than the gap without."], "structure": {"cell": {"a": 4.446, "c": 31.845}, "sites": [["Mg", "4e", 0, 0, 0.1979], ["Cd", "2a", 0, 0, 0], ["Zn", "4e", 0, 0, 0.4005], ["Te", "2c", 0, 0.5, 0.25], ["Te", "4f", 0, 0.5, 0.0538], ["Te", "4f", 0, 0.5, 0.6456]], "relaxed_in": "r²SCAN+rVV10", "starting_structure": "a calculated one, made by putting other elements into a structure from the Materials Project or the Crystallography Open Database and relaxing it with the learned potential PET-OMat"}, "values": {"net_doping_per_cm3": [1e+18, 1e+19, 1e+20, 1e+21], "seebeck_coefficient_microvolt_per_K": {"300 K": [466, 279, 131, 34], "600 K": [587, 391, 206, 65], "900 K": [646, 448, 256, 95]}, "seebeck_coefficient_with_scattering_by_density_of_states_microvolt_per_K": {"300 K": [356, 173, 74, 9], "600 K": [497, 304, 143, 28], "900 K": [570, 374, 192, 48]}, "seebeck_coefficient_by_axis_microvolt_per_K": {"a": {"300 K": [468, 282, 138, 32], "600 K": [593, 397, 212, 63], "900 K": [650, 452, 259, 94]}, "c": {"300 K": [457, 265, 94, 52], "600 K": [549, 352, 167, 83], "900 K": [615, 418, 230, 104]}}, "conductivity_over_relaxation_time_1e18_per_ohm_m_s": {"300 K": [0.037, 0.36, 3.0, 24], "600 K": [0.03, 0.3, 2.8, 23], "900 K": [0.027, 0.27, 2.6, 22]}, "conductivity_over_relaxation_time_by_axis_1e18_per_ohm_m_s": {"a": {"300 K": [0.046, 0.44, 3.9, 33], "600 K": [0.039, 0.39, 3.7, 32], "900 K": [0.036, 0.36, 3.5, 30]}, "c": {"300 K": [0.019, 0.19, 1.4, 6.2], "600 K": [0.013, 0.12, 1.0, 6.4], "900 K": [0.0097, 0.096, 0.87, 6.3]}}, "undoped_seebeck_coefficient_microvolt_per_K": {"900 K": -654}, "undoped_seebeck_coefficient_with_scattering_by_density_of_states_microvolt_per_K": {"900 K": -942}, "undoped_seebeck_coefficient_by_axis_microvolt_per_K": {"a": {"900 K": -588}, "c": {"900 K": -850}}, "undoped_conductivity_over_relaxation_time_1e18_per_ohm_m_s": {"900 K": 0.00011}, "undoped_conductivity_over_relaxation_time_by_axis_1e18_per_ohm_m_s": {"a": {"900 K": 0.00012}, "c": {"900 K": 8.2e-05}}, "undoped_carriers_of_each_sign_per_cm3": {"900 K": 660000000000000.0}, "fermi_level_below_the_valence_band_top_eV": {"300 K": [-0.07, 0.0, 0.08, 0.31], "600 K": [-0.21, -0.09, 0.05, 0.3], "900 K": [-0.38, -0.2, 0.0, 0.29]}, "conductivity_mass_in_electron_masses": {"300 K": [0.75, 0.79, 0.93, 1.2], "600 K": [0.93, 0.94, 0.99, 1.2], "900 K": [1.0, 1.0, 1.1, 1.3]}, "seebeck_mass_in_electron_masses": {"300 K": [0.81, 0.86, 1.1, 1.1], "600 K": [1.0, 1.0, 1.1, 1.1], "900 K": [1.1, 1.1, 1.1, 1.1]}, "highest_power_factor_over_relaxation_time_1e10_W_per_m_K2_s": {"300 K": 5.2, "600 K": 14, "900 K": 23}, "doping_at_that_power_factor_per_cm3": {"300 K": 1e+20, "600 K": 2e+20, "900 K": 4e+20}, "seebeck_coefficient_at_that_power_factor_microvolt_per_K": {"300 K": 120, "600 K": 144, "900 K": 149}, "gap_of_these_bands_eV": 1.69}, "ground_state": {"method": "r²SCAN+rVV10", "program": "dft", "energy_above_hull_meV_per_atom": 15, "magnetic_order": "none"}, "notes_on_the_results": {"notes": ["The bands have a gap of 1.69 eV, against a gap of 1.94 eV without spin–orbit coupling.", "The sums count the calculated bands' states within 1.2 eV of the band edges, with BoltzTraP2's limit on the Fermi function's argument (fd._FD_XMAX) set to 60. For the second set, our script finds the mean squared velocity at each energy in bins of 0.005 meV, on up to eight randomly shifted k-meshes.", "BoltzTraP2 interpolated the bands from 307 k-points that symmetry leaves distinct, and misses further points near the edges by about 1 meV. The crystal's lattice planes lie up to 15.9 Å apart, so each k-point near a band edge was put on a line of 16 across the zone, at right angles to those planes. As a check, the sums were repeated with lines of half as many, and with a Fourier series that is smoother from one line to the next, each time with other random shifts. That changes the given tables of Seebeck coefficients and conductivities by 2% or less, with a coefficient's size taken as at least 86 μV/K and at most 500.", "The undoped values hang on the gap, and the coefficient above all on the assumption that electrons and holes have the same relaxation time. At 900 K they hold only for a perfect crystal, since a real one's defects can outnumber so few carriers. At 300 and 600 K so few carriers cross the gap that they aren't given."]}, "run_times": {"this_property": ["r²SCAN single point, 2 runs (10 atoms): 8 s (25 k-points) and 16 s (144 k-points) on 4 vCPUs (AMD EPYC).", "r²SCAN single point with band energies, 4 runs (10 atoms, 25 k-points): from 8 s (bands at 6 k-points) to 22 s (bands at 49 k-points) on 4 vCPUs (AMD EPYC), summing to 48 s.", "r²SCAN+SOC single point with band energies, 4 runs (10 atoms, 25 k-points): from 21 s (bands at 22 k-points) to 2.2 min (bands at 214 k-points) on 16 vCPUs, summing to 3.9 min.", "r²SCAN+SOC single point with band energies (10 atoms, 25 k-points, bands at 7 k-points): 39 s on 4 vCPUs (AMD EPYC).", "BoltzTraP2, band interpolation and Boltzmann transport, 3 runs (10 atoms, 20 bands): from 38 s (307 irreducible k-points) to 41 s (177 irreducible k-points) on 4 vCPUs (AMD EPYC), summing to 1.9 min.", "Together these used 77 vCPU-minutes."]}}